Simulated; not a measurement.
{"formula": "Pb2YSbO6", "space_group": "Fm-3m", "property": "electric field gradients and quadrupole couplings", "method": {"name": "r²SCAN", "program": "dft", "known_error": "In our tests on 74 crystals, 83 quadrupole couplings of various elements lay typically 10% from the measured ones, and within 25% four times in five, though small ones can be far off."}, "notes": ["The gradients are for atoms at rest. Vzz is the tensor's principal value of largest size. A coupling is the size of eQVzz/h, for the isotope's tabulated quadrupole moment Q (Stone, IAEA, INDC(NDS)-0833, 2021).", "Spin–orbit coupling is left out, which can move the gradients at and beside Pb and Sb. In our tests it moved some heavy elements' by next to nothing, and Bi's in Bi₂Se₃ by over half.", "The remaining notes are on the crystal's structure and ground state.", "The gap in r²SCAN is typically 20 to 30% too narrow, by our tests.", "With spin–orbit coupling a gap in r²SCAN is usually too narrow, so it needn't be nearer the real one than the gap without."], "values": {"sites": {"Pb": {"Vzz_1e21_V_per_m2": 0.0}, "Y": {"Vzz_1e21_V_per_m2": 0.0}, "Sb": {"Vzz_1e21_V_per_m2": 0.0}, "O": {"Vzz_1e21_V_per_m2": 4.58, "asymmetry": 0.0, "Vzz_axis": "along ⟨100⟩ (along its bonds to Sb and Y)", "isotope": "17O", "quadrupole_coupling_size_MHz": 2.84, "highest_NQR_line_MHz": 0.851}}}, "structure": {"cell": {"a": 8.333}, "sites": [["Pb", "8c", 0.25, 0.25, 0.25], ["Y", "4a", 0, 0, 0], ["Sb", "4b", 0.5, 0.5, 0.5], ["O", "24e", 0.2637, 0, 0]], "relaxed_in": "r²SCAN", "starting_structure": "a calculated one from the Materials Cloud three-dimensional crystals database, as copied in the data set Massive Atomic Diversity"}, "ground_state": {"method": "r²SCAN", "program": "dft", "energy_above_hull_meV_per_atom": 66, "magnetic_order": "none"}, "notes_on_the_results": {"notes": ["Among the atoms of O, Vzz lies along 3 different directions.", "By Löwdin's projections, O's p orbital along the axis of Vzz holds 1.58 electrons, and the two across it 1.74 each on average. These counts move charge from anions to cations, so they compare only between sites with like neighbours, and to about 0.03 electron. In our tests an imbalance of under 0.2 electron followed the gradient poorly.", "The remaining notes are on the crystal's structure and ground state.", "Another structure of this formula, a measured one (COD 4338415) in space group C2/c, lies 54 meV per atom below the crystal."]}, "run_times": {"this_property": ["r²SCAN single point with electric field gradients (10 atoms, 7×7×7 k-mesh): 6 s on 4 vCPUs (AMD EPYC).", "r²SCAN single point (10 atoms, 7×7×7 k-mesh): 7 s on 4 vCPUs (AMD EPYC).", "Together these used 52 vCPU-seconds."]}}